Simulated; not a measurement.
{"molecule": "MoO2Cl", "what": "How chlorodioxomolybdenum ionises, takes up an electron and breaks into ions, in the gas", "formula": "ClMoO2", "about": "Each species is calculated as one molecule in vacuum, in its lowest form found. Molecules are chosen to fill series, and some have never been made.", "series": ["The ions of MO2Cl, in the gas", "The ions of MoO2X, in the gas", "The ions of MoOₙCl, in the gas", "The ions of MoO2Clₙ, in the gas", "Ions by the loss of O from MO2Cl, in the gas", "Ions by the loss of O from MoO2X, in the gas", "Ions by the loss of O from MoO2Clₙ, in the gas", "Ions by the loss of Cl from MO2Cl, in the gas", "Ions by the loss of X from MoO2X, in the gas", "Ions by the loss of Cl from MoOₙCl, in the gas"], "method": {"program": "PySCF 2.15.1, with density fitting. Our own code converges most of its orbitals, by direct minimisation, moves the atoms, and does some of its sums in a faster order.", "structures": "Relaxed in ωB97X-D3(BJ) and def2-TZVP (def2-SVP on C and H past 12 atoms), with core potentials beyond Kr, and with diffuse s and p functions for an anion. Differences of its forces gave the harmonic vibrations. Hirshfeld's charges and spins rest on spherical, spin-restricted Hartree–Fock atoms in their ground configurations, with fractional fillings.", "search": "A neutral's shapes, conformers and spins were searched with the learned potential OrbMol-v2, and then with DFT. Each ion was relaxed in its likely spins, first in def2-SVP, from the neutral's structure, from forms that the potential proposed and, with up to 8 atoms, from stretched and bent ones. It's the lowest form that any start reached, even if its bonds changed. Other isomers weren't searched for, and may lie lower.", "energies": "Differences of single points on those structures, with all electrons and scalar relativity (X2C), in x2c-TZVPPall with diffuse s, p and d functions (on H, x2c-TZVPall with a diffuse s). Each electronic state is the lowest found in ωB97X-D3(BJ), and the other methods start from it. Open shells are unrestricted, and so is a singlet where that was found to lower it. The main method is ωB97M-V, whose VV10 term is added after convergence, and B2GP-PLYP is a double hybrid. Each species has the spin that is lowest in ωB97M-V, unless all three other functionals put another lower. PBE0, and r²SCAN more so, tend to spread a hole or an extra electron too widely, which makes such ions too stable. An anion counts only if it holds its electron, in ωB97M-V and at its own structure, since the energy of one that doesn't depends on the basis.", "CCSD(T)": "On BHandHLYP's determinant of the same state, in x2c-QZVPPall with diffuse s to f functions (on H, x2c-TZVPPall with diffuse s and p). The empty orbitals are cut to the natural ones with fillings over about 10⁻⁴, and MP2 adds the rest. The valence is correlated, with the outer core of groups 1 to 12 and the filled d shell of groups 13 and 14. It isn't extrapolated to a complete basis.", "shared_terms": "Every method's value includes the same spin–orbit shift, from two-component X2C with Boettger's screening, in a split-valence basis, with 30% exact and 70% non-collinear Slater exchange, whose spin part is scaled where a transition metal's spin would otherwise change. In tests that scaling itself lowered a state by up to 0.14 eV (2% of an ionisation energy), and which states had it isn't recorded. The shift can also miss much of a degenerate level's lowering, which matters most in small radicals of heavy metals. Adiabatic values and thresholds are for 0 K, with the same unscaled zero-point energies. Vertical ones have none. An affinity is positive where the anion lies below the neutral.", "neutrals_whose_search_was_refined_in_PBE0-D3(BJ)_in_dft": ["MoO2Cl", "MoOCl", "MoO2"]}, "checks_against_measurements": ["On 24 measured vertical ionisation energies of transition metals' compounds (d⁰ and d¹⁰ halides and oxides, metallocenes and two carbonyls), ωB97M-V is off by a mean of 0.22 eV (2.3%), which passes the limit of 5% that was set beforehand, as do its trends. It had no case like this one, so this counts as unchecked.", "On 23 measured adiabatic ionisation energies of transition metals' compounds (small oxides, carbonyls, Cp compounds and three monofluorides), ωB97M-V is off by a mean of 0.22 eV (2.9%), which passes the limit of 5% that was set beforehand, as do its trends. It had no case like this one, so this counts as unchecked.", "On 36 measured adiabatic electron affinities of transition metals' compounds (mostly oxides and carbonyls, with only two halides), ωB97M-V is off by a mean of 0.20 eV (9.8%), which passes the limit of 12% that was set beforehand, as do its trends. It had no case like this one, so this counts as unchecked.", "On 14 measured vertical detachment energies (two thirds of them of metal halides' closed-shell anions), ωB97M-V is off by a mean of 0.13 eV (2.7%), but that is too few to judge. It gave no value for 1 more. Its mean signed error is -2.0%, and its largest is 0.22 eV. Its differences between related molecules are 17% off, and 5 of the 5 that are clearly not zero have the right sign. The other methods' mean errors are PBE0-D3(BJ) 11.1% on 14, r²SCAN-D4 15.0% on 14, B2GP-PLYP-D3(BJ) 5.4% on 14, CCSD(T) 1.2% on 14.", "On 16 measured thresholds of dissociative ionisation (of halomethanes, three hydrides and three carbonyls), ωB97M-V is off by a mean of 0.25 eV (2.1%), which passes the limit of 3% that was set beforehand, as do its trends. It had no case like this one, so this counts as unchecked.", "Vertical affinities and the other thresholds have no check of their own."], "check_of_the_search": "120 of these molecules, of up to 25 atoms, were drawn at random and calculated again from other starts, with twice the search. Of 63 main-group ones, 59 kept their ionisation energies and adiabatic affinity within 0.05 eV (about 0.5% of an ionisation energy), and in 1 a value changed by over 0.2 eV or only one search found the ion. Of 57 with a transition metal, 54 kept their ionisation energies and adiabatic affinity within 0.05 eV (about 0.5% of an ionisation energy), and in none a value changed by over 0.2 eV or only one search found the ion.", "check_in_a_second_code": "Psi4 1.11 repeated ωB97M-V's single points for 56 small molecules drawn at random, from its own first guess and with no search for the electronic state. Of 99 adiabatic ionisation energies and affinities, 88 agree within 0.02 eV (about 0.2% of an ionisation energy, or 1% of an affinity), and 9 differ by over 0.1 eV. In 8 of those Psi4's total energies are the higher, as they would be if it stopped in a higher state. The median difference is 0.3 meV. ", "doubts": ["Some of these results are doubtful; see the notes after them."], "ionisation": {"vertical_ionisation_energy": {"eV": {"ωB97M-V": 9.73, "PBE0-D3(BJ)": 9.68, "r²SCAN-D4": 9.51, "B2GP-PLYP-D3(BJ)": 9.26, "CCSD(T)": 9.5}, "agreement": "They agree on its sign, and span 0.47 eV (5% of ωB97M-V's).", "of_which_eV": {"spin–orbit": 0.0}}, "adiabatic_ionisation_energy": {"eV": {"ωB97M-V": 9.43, "PBE0-D3(BJ)": 9.35, "r²SCAN-D4": 9.22, "B2GP-PLYP-D3(BJ)": 9.06, "CCSD(T)": 9.29}, "agreement": "They agree on its sign, and span 0.37 eV (4% of ωB97M-V's).", "of_which_eV": {"zero-point": 0.02, "spin–orbit": 0.0}}, "the_ion's_relaxation_from_the_neutral's_structure_in_ωB97M-V_eV": -0.32, "the_orbital_that_is_emptied_in_ωB97M-V": {"percent_on": {"Mo 4d": 57, "O 2p": 19, "Mo 5s": 16, "beyond the free atoms' filled and partly filled shells": 5}, "rms_radius_Å": 1.4, "without_that_electron_it_is_a": "singlet"}}, "attachment": {"vertical_electron_affinity": {"eV": {"ωB97M-V": 2.24, "PBE0-D3(BJ)": 2.08, "r²SCAN-D4": 1.97, "B2GP-PLYP-D3(BJ)": 2.0, "CCSD(T)": 2.14}, "agreement": "They agree on its sign, and span 0.27 eV (12% of ωB97M-V's).", "of_which_eV": {"spin–orbit": 0.01}}, "adiabatic_electron_affinity": {"eV": {"ωB97M-V": 2.57, "PBE0-D3(BJ)": 2.48, "r²SCAN-D4": 2.33, "B2GP-PLYP-D3(BJ)": 2.28, "CCSD(T)": 2.4}, "agreement": "They agree on its sign, and span 0.29 eV (11% of ωB97M-V's).", "of_which_eV": {"zero-point": 0.02, "spin–orbit": 0.0}}, "anion's_vertical_detachment_energy": {"eV": {"ωB97M-V": 2.95, "PBE0-D3(BJ)": 2.87, "r²SCAN-D4": 2.65, "B2GP-PLYP-D3(BJ)": 2.77, "CCSD(T)": 2.67}, "agreement": "They agree on its sign, and span 0.30 eV (10% of ωB97M-V's).", "of_which_eV": {"spin–orbit": 0.0}}, "the_ion's_relaxation_from_the_neutral's_structure_in_ωB97M-V_eV": -0.31, "the_extra_electron's_orbital_in_the_relaxed_anion_in_ωB97M-V": {"percent_on": {"Mo 4d": 64, "O 2p": 20, "Cl 3p": 9, "beyond the free atoms' filled and partly filled shells": 6}, "rms_radius_Å": 1.5, "without_that_electron_it_is_a": "doublet"}}, "breaking": {"a_threshold_is": "The least energy that an electron has to bring, for two parts at rest in their lowest forms. An ion can appear later than that, since no barrier or rate of breaking is calculated, and attachment happens only at the molecule's resonances, which aren't calculated either. A negative threshold means that the step gives out energy. To break a bond into neutrals or an ion pair, an electron usually has to excite the molecule first, which can take several eV more than the energy given. Only the breaks that are listed were calculated, and another, such as one within a ligand or the loss of H2 or HX, may need less.", "breaks": [{"parts": [{"species": "MoOCl", "name": "chlorooxomolybdenum", "spins": {"MoOCl": "quartet", "MoOCl⁺": "triplet", "MoOCl⁻": "triplet"}, "in_ωB97M-V_eV": {"adiabatic ionisation energy": 8.26, "adiabatic electron affinity": 1.53}}, {"species": "O", "name": "oxygen atom", "spins": {"O": "triplet", "O⁺": "quartet", "O⁻": "doublet"}, "in_ωB97M-V_eV": {"adiabatic ionisation energy": 13.79, "adiabatic electron affinity": 1.47}}], "thresholds": [{"bond dissociation energy at 0 K": "MoO2Cl → MoOCl + O", "eV": {"ωB97M-V": 6.05, "PBE0-D3(BJ)": 6.02, "r²SCAN-D4": 6.47, "B2GP-PLYP-D3(BJ)": 6.49, "CCSD(T)": 6.32}, "agreement": "They agree on its sign, and span 0.47 eV (8% of ωB97M-V's).", "of_which_eV": {"zero-point": -0.1, "spin–orbit": 0.0}}, {"dissociative ionisation": "e⁻ + MoO2Cl → MoOCl⁺ + O + 2 e⁻", "eV": {"ωB97M-V": 14.31, "PBE0-D3(BJ)": 14.35, "r²SCAN-D4": 14.83, "B2GP-PLYP-D3(BJ)": 14.7, "CCSD(T)": 14.67}, "agreement": "They agree on its sign, and span 0.52 eV (4% of ωB97M-V's).", "of_which_eV": {"zero-point": -0.09, "spin–orbit": 0.0}, "dissociation_energy_of_MoO2Cl⁺_into_these_in_ωB97M-V_eV": 4.87}, {"dissociative ionisation": "e⁻ + MoO2Cl → MoOCl + O⁺ + 2 e⁻", "eV": {"ωB97M-V": 19.83, "PBE0-D3(BJ)": 19.85, "r²SCAN-D4": 20.15, "B2GP-PLYP-D3(BJ)": 20.13, "CCSD(T)": 19.83}, "agreement": "They agree on its sign, and span 0.32 eV (2% of ωB97M-V's).", "of_which_eV": {"zero-point": -0.1, "spin–orbit": 0.0}, "dissociation_energy_of_MoO2Cl⁺_into_these_in_ωB97M-V_eV": 10.4}, {"dissociative attachment": "e⁻ + MoO2Cl → MoOCl⁻ + O", "eV": {"ωB97M-V": 4.52, "PBE0-D3(BJ)": 4.73, "r²SCAN-D4": 5.2, "B2GP-PLYP-D3(BJ)": 5.04, "CCSD(T)": 4.82}, "agreement": "They agree on its sign, and span 0.68 eV (15% of ωB97M-V's).", "of_which_eV": {"zero-point": -0.11, "spin–orbit": -0.01}, "dissociation_energy_of_MoO2Cl⁻_into_these_in_ωB97M-V_eV": 7.09}, {"dissociative attachment": "e⁻ + MoO2Cl → MoOCl + O⁻", "eV": {"ωB97M-V": 4.58, "PBE0-D3(BJ)": 4.65, "r²SCAN-D4": 4.98, "B2GP-PLYP-D3(BJ)": 5.11, "CCSD(T)": 4.93}, "agreement": "They agree on its sign, and span 0.53 eV (12% of ωB97M-V's).", "of_which_eV": {"zero-point": -0.1, "spin–orbit": 0.0}, "dissociation_energy_of_MoO2Cl⁻_into_these_in_ωB97M-V_eV": 7.15}, {"ion pair": "e⁻ + MoO2Cl → MoOCl⁺ + O⁻ + e⁻", "eV": {"ωB97M-V": 12.84, "PBE0-D3(BJ)": 12.98, "r²SCAN-D4": 13.35, "B2GP-PLYP-D3(BJ)": 13.32, "CCSD(T)": 13.28}, "agreement": "They agree on its sign, and span 0.51 eV (4% of ωB97M-V's).", "of_which_eV": {"zero-point": -0.09, "spin–orbit": 0.0}}]}, {"parts": [{"species": "MoO2", "name": "molybdenum dioxide", "spins": {"MoO2": "triplet", "MoO2⁺": "doublet", "MoO2⁻": "quartet"}, "in_ωB97M-V_eV": {"adiabatic ionisation energy": 8.63, "adiabatic electron affinity": 2.09}}, {"species": "Cl", "name": "chlorine atom", "spins": {"Cl": "doublet", "Cl⁺": "triplet", "Cl⁻": "singlet"}, "in_ωB97M-V_eV": {"adiabatic ionisation energy": 12.99, "adiabatic electron affinity": 3.59}}], "thresholds": [{"bond dissociation energy at 0 K": "MoO2Cl → MoO2 + Cl", "eV": {"ωB97M-V": 4.53, "PBE0-D3(BJ)": 4.52, "r²SCAN-D4": 4.63, "B2GP-PLYP-D3(BJ)": 4.63, "CCSD(T)": 4.6}, "agreement": "They agree on its sign, and span 0.11 eV (2% of ωB97M-V's).", "of_which_eV": {"zero-point": -0.05, "spin–orbit": -0.04}}, {"dissociative ionisation": "e⁻ + MoO2Cl → MoO2⁺ + Cl + 2 e⁻", "eV": {"ωB97M-V": 13.17, "PBE0-D3(BJ)": 13.21, "r²SCAN-D4": 13.28, "B2GP-PLYP-D3(BJ)": 13.23, "CCSD(T)": 13.06}, "agreement": "They agree on its sign, and span 0.22 eV (2% of ωB97M-V's).", "of_which_eV": {"zero-point": -0.04, "spin–orbit": -0.04}, "dissociation_energy_of_MoO2Cl⁺_into_these_in_ωB97M-V_eV": 3.73}, {"dissociative ionisation": "e⁻ + MoO2Cl → MoO2 + Cl⁺ + 2 e⁻", "eV": {"ωB97M-V": 17.52, "PBE0-D3(BJ)": 17.5, "r²SCAN-D4": 17.66, "B2GP-PLYP-D3(BJ)": 17.51, "CCSD(T)": 17.5}, "agreement": "They agree on its sign, and span 0.16 eV (1% of ωB97M-V's).", "of_which_eV": {"zero-point": -0.05, "spin–orbit": -0.02}, "dissociation_energy_of_MoO2Cl⁺_into_these_in_ωB97M-V_eV": 8.09}, {"dissociative attachment": "e⁻ + MoO2Cl → MoO2⁻ + Cl", "eV": {"ωB97M-V": 2.45, "PBE0-D3(BJ)": 2.47, "r²SCAN-D4": 2.67, "B2GP-PLYP-D3(BJ)": 2.75, "CCSD(T)": 2.53}, "agreement": "They agree on its sign, and span 0.30 eV (12% of ωB97M-V's).", "of_which_eV": {"zero-point": -0.07, "spin–orbit": -0.04}, "dissociation_energy_of_MoO2Cl⁻_into_these_in_ωB97M-V_eV": 5.01}, {"dissociative attachment": "e⁻ + MoO2Cl → MoO2 + Cl⁻", "eV": {"ωB97M-V": 0.95, "PBE0-D3(BJ)": 1.0, "r²SCAN-D4": 1.06, "B2GP-PLYP-D3(BJ)": 1.12, "CCSD(T)": 1.08}, "agreement": "They agree on its sign, and span 0.17 eV (18% of ωB97M-V's).", "of_which_eV": {"zero-point": -0.05, "spin–orbit": 0.0}, "dissociation_energy_of_MoO2Cl⁻_into_these_in_ωB97M-V_eV": 3.52}, {"ion pair": "e⁻ + MoO2Cl → MoO2⁺ + Cl⁻ + e⁻", "eV": {"ωB97M-V": 9.58, "PBE0-D3(BJ)": 9.69, "r²SCAN-D4": 9.71, "B2GP-PLYP-D3(BJ)": 9.72, "CCSD(T)": 9.54}, "agreement": "They agree on its sign, and span 0.18 eV (2% of ωB97M-V's).", "of_which_eV": {"zero-point": -0.04, "spin–orbit": 0.0}}]}], "notes": ["In ωB97M-V the lowest dissociative ionisation here is e⁻ + MoO2Cl → MoO2⁺ + Cl + 2 e⁻, at 13.17 eV. It's the lowest in the other methods too.", "In ωB97M-V the lowest dissociative attachment here is e⁻ + MoO2Cl → MoO2 + Cl⁻, at 0.95 eV. It's the lowest in the other methods too."]}, "structures": [{"species": "MoO2Cl", "spin": "doublet", "⟨S²⟩_in_ωB97M-V": 0.75, "in_ωB97X-D3(BJ)": {"parts": [{"part": "Mo", "count": 1, "Hirshfeld_charge_e": 0.86, "Hirshfeld_spin": 0.93}, {"part": "O", "count": 2, "distances_Å": {"Mo–O": 1.67}, "Hirshfeld_charge_e": -0.34, "Hirshfeld_spin": 0.03}, {"part": "Cl", "count": 1, "distances_Å": {"Mo–Cl": 2.259}, "Hirshfeld_charge_e": -0.19, "Hirshfeld_spin": 0.01}], "angles_degrees": {"Cl–Mo–O": [119], "O–Mo–O": [112]}, "zero_point_energy_eV": 0.198, "harmonic_wavenumbers_cm⁻¹": "115 170 325 458 1034 1088", "atoms_Å": "Mo 0.000 0.000 0.000; O 1.062 -0.877 -0.943; O 0.302 1.639 -0.097; Cl -0.678 -0.868 1.973"}}, {"species": "MoO2Cl⁺", "spin": "singlet", "spins_relaxed": ["singlet", "triplet"], "starts_relaxed": {"by the learned potential": 24, "by DFT": 9}, "in_ωB97X-D3(BJ)": {"parts": [{"part": "Mo", "count": 1, "Hirshfeld_charge_e": 1.3}, {"part": "O", "count": 2, "distances_Å": {"Mo–O": 1.634}, "Hirshfeld_charge_e": -0.17}, {"part": "Cl", "count": 1, "distances_Å": {"Mo–Cl": 2.184}, "Hirshfeld_charge_e": 0.03}], "angles_degrees": {"Cl–Mo–O": [109, 110], "O–Mo–O": [105]}, "zero_point_energy_eV": 0.222, "harmonic_wavenumbers_cm⁻¹": "206 216 397 514 1103 1152", "atoms_Å": "Mo 0.000 0.000 0.000; O 1.236 -0.814 -0.693; O 0.525 1.543 0.114; Cl -0.368 -0.793 2.002"}}, {"species": "MoO2Cl⁻", "spin": "triplet", "⟨S²⟩_in_ωB97M-V": 2.01, "spins_relaxed": ["singlet", "triplet"], "electronic_energies_of_other_low_spins_over_this_one_eV": {"singlet": {"ωB97M-V": 0.05, "PBE0-D3(BJ)": 0.11, "r²SCAN-D4": 0.02, "B2GP-PLYP-D3(BJ)": 0.06, "note": "This is a mixture of spins (⟨S²⟩ is 0.51 in ωB97M-V), so the pure singlet's gap may differ much."}}, "starts_relaxed": {"by the learned potential": 40, "by DFT": 16}, "in_ωB97X-D3(BJ)": {"parts": [{"part": "Mo", "count": 1, "Hirshfeld_charge_e": 0.48, "Hirshfeld_spin": 1.8}, {"part": "O", "count": 2, "distances_Å": {"Mo–O": 1.722}, "Hirshfeld_charge_e": -0.53, "Hirshfeld_spin": 0.05}, {"part": "Cl", "count": 1, "distances_Å": {"Mo–Cl": 2.392}, "Hirshfeld_charge_e": -0.43, "Hirshfeld_spin": 0.1}], "angles_degrees": {"Cl–Mo–O": [118], "O–Mo–O": [124]}, "zero_point_energy_eV": 0.173, "harmonic_wavenumbers_cm⁻¹": "120 143 261 373 909 982", "atoms_Å": "Mo 0.000 0.000 0.000; O 0.806 -1.041 -1.111; O -0.115 1.707 -0.201; Cl -1.018 -0.980 1.930"}}], "notes_on_the_results": {"doubts": ["ωB97M-V is 0.44 eV from CCSD(T) for e⁻ + MoO2Cl → MoOCl⁺ + O⁻ + e⁻ (and over 0.35 eV for 2 more thresholds), so the main value is unsure.", "CCSD(T) is unsure, since its triples move it by 0.83 eV for e⁻ + MoO2Cl → MoOCl + O⁺ + 2 e⁻ (and over 0.6 eV for 4 more thresholds).", "The singlet of MoO2Cl⁻ lies too close to its triplet to be sure of its spin.", "The methods disagree on the spin of MoOCl⁻: the quintet is lower in PBE0-D3(BJ) and r²SCAN-D4, by up to 0.12 eV. The relaxed MoOCl⁻ is taken as the triplet in every method.", "In the reference determinant of B2GP-PLYP-D3(BJ), MoO2⁺ is a mixture of spins (⟨S²⟩ is 0.91, against 0.75 for a pure doublet), which makes B2GP-PLYP-D3(BJ) less sure.", "In the reference determinant of B2GP-PLYP-D3(BJ), MoO2Cl at the anion's structure is a mixture of spins (⟨S²⟩ is 0.94, against 0.75 for a pure doublet), which makes B2GP-PLYP-D3(BJ) less sure."]}, "run_times": ["ωB97X-D3(BJ) relaxations of a neutral species, with its vibrations, and its single points in four functionals and with spin–orbit coupling, and its ions at that structure, its Hartree–Fock orbitals and its dipole in small fields, in PySCF, 5 runs (1 to 4 atoms): 20 to 1,037 s each on 4 vCPUs (AMD EPYC).", "CCSD(T) in a quadruple-zeta basis, in PySCF, 6 runs (4 atoms): 62 to 469 s each on 16 vCPUs (AMD EPYC, Intel Xeon).", "search over the ions' shapes, conformers and spins, with the learned potential OrbMol-v2, 3 runs (3 to 4 atoms): 17 to 30 s each on 4 vCPUs (AMD EPYC).", "ωB97X-D3(BJ) relaxations of a cation, with its vibrations, and its single points in four functionals and with spin–orbit coupling, in PySCF, 5 runs (1 to 4 atoms): 7 to 439 s each on 4 vCPUs (AMD EPYC).", "ωB97X-D3(BJ) relaxations of an anion, with its vibrations, and its single points in four functionals and with spin–orbit coupling, in PySCF, 5 runs (1 to 4 atoms): 10 to 778 s each on 4 vCPUs (AMD EPYC).", "CCSD(T) in a quadruple-zeta basis, in PySCF, 9 runs (3 atoms): 132 to 445 s each on 8 vCPUs (AMD EPYC, Intel Xeon).", "CCSD(T) in a quadruple-zeta basis, in PySCF, 6 runs (1 atoms): 5 to 10 s each on 4 vCPUs (AMD EPYC).", "a repeat of two charges' ωB97M-V single points, for the orbital between them, in PySCF (4 atoms): 29 s on 4 vCPUs (AMD EPYC)."]}